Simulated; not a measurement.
{"material": "amorphous In₇₈Ga₁₃Hf₉ oxide", "family": "amorphous oxide semiconductors", "design": {"base": "In", "second": "Ga", "second_percent": 13, "third": "Hf", "third_percent": 9, "fourth": null, "fourth_percent": 0}, "nominal_atomic_percent": {"Ga": 5.11, "Hf": 3.54, "In": 30.65, "O": 60.71}, "method": "One cell of this glass, which learned potentials quenched from the melt and DFT then relaxed. One cell's values scatter about the glass's. Springs kept the hot anions from pairing. So fast a quench leaves more disorder than a real glass has, and the composition may really crystallise or unmix. VASP then calculated the cells in r²SCAN+rVV10 at one k-point, without spin. A learned potential proposes how the ions follow a strain or a field, and directions in which it slides are pinned. That can leave one cell's modulus a fifth too high. The moduli are Voigt's averages, an upper bound. Neighbours are counted within 1.32 times the cation's usual distance to its three nearest anions, and their means are over the cations. The mean bond length averages each kind of bond's median. The formation energy is from the elements' crystals and molecules, with no correction. The electrons' responses are plain r²SCAN's. The spectrum is of independent electrons on a finer mesh, with the empty bands raised by HSE06's shift. Tauc's line is fitted where α is 30,000 to 200,000 per cm, and no gap is given where it ends well below the cells' lowest transitions. The index is at 633 nm, from ε∞ in a finite field, with that spectrum's dispersion.", "check_against_measurements": {"summary": "Against measurements on dense films and bulk glasses of oxides and oxynitrides, this method's mean error, and its root-mean-square error in a change, were: density 1% low and 5% (45 cases); Young's modulus 18% low and 21% (29 cases); index 1% high and 3% (34 cases); dielectric constant κ 3% low and 37% (76 cases); Tauc gap 13% low and 23% (31 cases, and 1 with no value). Over amorphous materials of all sorts, they were 1% high and 2% for 50 bond lengths, and 1% high and 13% for 53 coordination numbers. No formation energy or thermal conductivity was compared.", "properties": {"density": {"bar": "met", "least_change_taken_as_resolved": "12%"}, "Young's modulus": {"bar": "missed, with an error in a change of 21% (23% among films), against a bar of 11% and 64% for predicting no change", "least_change_taken_as_resolved": "26%"}, "refractive index": {"bar": "missed, with an error in a change of 4.1% among films, against a bar of 3.5% and 19% for predicting no change", "least_change_taken_as_resolved": "7%"}, "dielectric constant κ": {"bar": "missed, with an error in a change of 37% (45% among films), against a bar of 15% and 90% for predicting no change", "least_change_taken_as_resolved": "57%"}, "mean bond length": {"bar": "missed, with an error in a change of 2.7% among films, against a bar of 2% and 22% for predicting no change", "least_change_taken_as_resolved": "4%"}, "mean coordination number": {"bar": "missed, with an error in a change of 13% (15% among films), against a bar of 10% and 69% for predicting no change", "least_change_taken_as_resolved": "17%"}}}, "atoms_in_the_cell": {"Ga": 5, "Hf": 4, "In": 31, "O": 62}, "density_g_per_cm3": 7.052, "youngs_modulus_gpa": 107.946, "mean_coordination": 5.65, "mean_bond_length_angstrom": 2.127, "formation_energy_ev_per_atom": -2.046, "bulk_modulus_gpa": 104.006, "shear_modulus_gpa": 40.672, "failures": [], "structure_from_the_learned_potential": {"cubic_cell_side_angstrom": 10.998, "positions_angstrom": {"Ga": [[1.123, 2.999, 0.594], [3.9, 5.556, 3.953], [3.251, 5.767, 10.556], [9.946, 7.536, 5.781], [3.877, 0.751, 4.895]], "Hf": [[2.769, 10.44, 8.713], [9.52, 2.889, 3.48], [0.893, 5.063, 8.894], [5.821, 8.482, 4.25]], "In": [[3.8, 0.321, 0.565], [0.131, 1.472, 9.136], [4.088, 3.371, 1.423], [6.704, 1.431, 2.775], [3.476, 8.456, 1.846], [1.16, 5.207, 5.508], [8.806, 9.489, 9.072], [10.961, 8.341, 2.896], [2.713, 8.519, 5.355], [3.223, 2.75, 8.288], [4.161, 5.754, 7.169], [8.658, 6.318, 3.558], [0.863, 5.571, 2.098], [0.915, 8.615, 10.752], [5.66, 2.971, 5.919], [8.981, 6.484, 10.692], [9.163, 4.62, 7.01], [8.84, 10.635, 4.461], [5.735, 10.324, 6.918], [0.138, 10.187, 7.118], [9.578, 0.343, 1.23], [5.34, 8.324, 9.707], [6.555, 0.979, 10.027], [7.087, 7.056, 7.275], [1.338, 0.173, 3.041], [6.034, 6.063, 1.282], [9.015, 3.43, 0.18], [0.791, 2.147, 6.034], [6.409, 4.494, 9.369], [6.978, 9.396, 1.131], [8.561, 1.583, 7.109]], "O": [[5.553, 10.239, 10.74], [2.298, 4.642, 0.799], [9.76, 8.661, 7.156], [6.852, 7.174, 3.007], [2.988, 5.032, 8.849], [2.488, 1.958, 1.321], [8.19, 10.659, 10.778], [4.459, 1.257, 6.594], [10.586, 1.837, 0.083], [9.612, 0.24, 8.362], [3.92, 7.444, 3.745], [0.097, 9.882, 1.42], [7.635, 5.037, 0.356], [8.075, 5.661, 8.554], [9.942, 6.671, 1.853], [9.926, 8.185, 10.178], [7.601, 3.339, 6.546], [4.299, 7.163, 0.346], [2.578, 6.633, 6.162], [6.987, 9.838, 5.266], [10.665, 3.615, 4.998], [8.101, 1.645, 4.432], [7.036, 7.643, 0.049], [10.208, 2.853, 7.699], [5.551, 7.361, 5.922], [10.859, 3.701, 1.89], [5.079, 3.712, 7.883], [4.316, 9.914, 5.082], [2.155, 5.006, 3.664], [7.59, 2.751, 9.752], [3.08, 10.454, 2.301], [9.324, 8.598, 4.231], [10.201, 0.576, 5.847], [7.015, 8.854, 8.298], [2.145, 1.273, 4.641], [10.322, 4.843, 10.219], [8.403, 2.169, 1.719], [1.572, 7.558, 1.685], [10.898, 6.603, 4.47], [3.774, 1.095, 9.524], [10.912, 5.778, 7.257], [1.856, 3.762, 6.939], [1.158, 9.384, 4.263], [4.376, 9.363, 8.159], [6.871, 0.682, 7.96], [4.926, 4.845, 2.59], [0.794, 10.261, 9.341], [1.417, 3.122, 9.692], [5.125, 1.878, 4.042], [4.878, 4.621, 10.866], [5.443, 1.698, 1.036], [5.369, 9.279, 2.41], [2.016, 9.461, 7.058], [2.918, 9.509, 10.604], [5.467, 6.454, 8.655], [8.295, 4.362, 3.384], [10.441, 0.95, 3.115], [8.478, 6.347, 5.791], [1.539, 6.682, 9.977], [1.675, 1.087, 7.708], [7.906, 10.609, 2.516], [4.573, 4.686, 5.412]]}}, "structure_relaxed_by_dft": {"cubic_cell_side_angstrom": 10.975, "positions_angstrom": {"Ga": [[1.115, 3.004, 0.61], [3.899, 5.537, 3.944], [3.232, 5.736, 10.516], [9.918, 7.559, 5.719], [3.885, 0.729, 4.846]], "Hf": [[2.788, 10.406, 8.688], [9.459, 2.914, 3.467], [0.88, 5.006, 8.828], [5.826, 8.46, 4.246]], "In": [[3.731, 0.286, 0.615], [0.219, 1.436, 9.128], [4.059, 3.357, 1.447], [6.684, 1.407, 2.739], [3.473, 8.434, 1.843], [1.168, 5.21, 5.472], [8.736, 9.548, 9.05], [10.921, 8.354, 2.869], [2.706, 8.496, 5.328], [3.254, 2.75, 8.289], [4.183, 5.738, 7.131], [8.64, 6.32, 3.495], [0.85, 5.58, 2.082], [0.884, 8.58, 10.709], [5.687, 2.936, 5.834], [8.967, 6.476, 10.607], [9.209, 4.612, 6.815], [8.815, 10.69, 4.536], [5.735, 10.276, 6.908], [0.14, 10.136, 7.071], [9.535, 0.35, 1.226], [5.351, 8.274, 9.698], [6.351, 0.962, 10.108], [7.116, 7.022, 7.249], [1.296, 0.198, 3.086], [6.034, 6.015, 1.26], [9.02, 3.421, 0.157], [0.763, 2.136, 6.039], [6.406, 4.494, 9.325], [6.981, 9.329, 1.181], [8.359, 1.841, 7.728]], "O": [[5.484, 10.122, 10.813], [2.291, 4.626, 0.815], [9.704, 8.645, 7.136], [6.842, 7.187, 2.95], [2.988, 5.022, 8.789], [2.468, 1.937, 1.341], [8.112, 10.663, 10.776], [4.558, 1.212, 6.532], [10.574, 1.834, 0.075], [9.611, 0.288, 8.319], [3.927, 7.421, 3.726], [0.088, 9.882, 1.402], [7.607, 4.995, 0.267], [8.112, 5.602, 8.473], [9.9, 6.684, 1.79], [9.873, 8.211, 10.122], [7.589, 3.342, 6.547], [4.29, 7.124, 0.344], [2.605, 6.603, 6.109], [6.991, 9.807, 5.278], [10.54, 3.661, 5.06], [8.035, 1.693, 4.372], [7.042, 7.599, 0.053], [10.222, 2.934, 7.816], [5.551, 7.324, 5.914], [10.816, 3.713, 1.911], [5.108, 3.657, 7.846], [4.32, 9.867, 5.069], [2.153, 4.967, 3.636], [7.594, 2.675, 9.665], [3.037, 10.419, 2.364], [9.29, 8.625, 4.204], [10.349, 0.537, 5.753], [6.995, 8.8, 8.277], [2.157, 1.31, 4.642], [10.335, 4.842, 10.221], [8.359, 2.184, 1.674], [1.56, 7.552, 1.676], [10.892, 6.606, 4.409], [3.867, 1.074, 9.531], [10.91, 5.806, 7.209], [1.824, 3.759, 6.927], [1.132, 9.362, 4.276], [4.374, 9.317, 8.161], [6.813, 0.55, 8.124], [4.933, 4.828, 2.581], [0.793, 10.246, 9.289], [1.473, 3.101, 9.685], [5.07, 1.894, 3.949], [4.854, 4.554, 10.827], [5.406, 1.675, 1.02], [5.349, 9.294, 2.448], [2.027, 9.409, 7.057], [2.864, 9.486, 10.595], [5.485, 6.415, 8.632], [8.209, 4.378, 3.313], [10.404, 1.023, 3.079], [8.463, 6.345, 5.708], [1.516, 6.643, 9.935], [1.79, 1.106, 7.699], [7.905, 10.578, 2.545], [4.591, 4.649, 5.388]]}}, "run_times": ["melt and quench on the learned potential PET-MAD-S 1.6 (with VASP's single points, to correct its pressure), 6 runs (99 to 102 atoms): 2,118 to 7,192 s each on 16 vCPUs (AMD EPYC, Intel Xeon).", "r²SCAN+rVV10 relaxation in VASP, 6 runs (99 to 102 atoms): 798 to 9,334 s each on 16 vCPUs (AMD EPYC, Intel Xeon).", "r²SCAN response to a field in VASP, 4 runs (99 to 102 atoms): 1,036 to 3,883 s each on 16 vCPUs (AMD EPYC, Intel Xeon).", "r²SCAN+rVV10 force constants in VASP, 4 runs (99 to 102 atoms): 1,401 to 2,124 s each on 16 vCPUs (AMD EPYC).", "r²SCAN+rVV10 elastic constants in VASP, 5 runs (99 to 102 atoms): 2,116 to 3,318 s each on 16 vCPUs (AMD EPYC, Intel Xeon).", "HSE06 levels in VASP, 4 runs (99 to 102 atoms): 244 to 430 s each on 16 vCPUs (AMD EPYC, Intel Xeon).", "r²SCAN optical spectrum in VASP, 4 runs (99 to 102 atoms): 1,486 to 2,501 s each on 16 vCPUs (AMD EPYC, Intel Xeon).", "r²SCAN+rVV10 elastic constants in VASP, with no result: 3,593 s on 16 vCPUs (AMD EPYC)."]}